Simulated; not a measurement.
{"series": "the passivants of one O vacancy (at O203, a vacancy of O) in a stack of amorphous Al₂O₃ on bixbyite In₂O₃(001), by the passivant", "what_changes": "the passivant", "about": "These values are gathered from the members' own records, and the series may have further members that aren't given here. A pair of members is compared in the methods that have both. The methods disagree on it if two put it in opposite orders, each by more than any stated margin, and it's otherwise too close to tell if one is within that margin. Signs are counted likewise. A percentage is null where the mean size is within the margin. Agreement between methods doesn't show that they're right.", "quantities": [{"quantity": "the binding energy against the free atoms or radicals, in eV, with the Fermi level at mid-gap in bixbyite In₂O₃", "methods_and_checks": ["Plane-wave PAW DFT, with waves that fade out about a cutoff of 510 eV and end at 561, the one k-point (¼, ¼, ¼) and 0.01 eV of Gaussian smearing. The meta-GGA r²SCAN and the screened hybrid HSE06 each relaxed all the atoms, at a fixed lattice. The learned potential PET-MAD proposed the forms. Each defect is in its lowest held charge, and a group such as OH is whole unless a note says otherwise. A layer's band edges are calculated apart, in the same functional on a k-mesh, and lined up by the potential at its inner atoms. They are the bulk material's, and lack a thin layer's confinement, though a monolayer's are those of the lone sheet. A crystal's have r²SCAN's shift from spin–orbit coupling, which nothing else has, and a glass's lie in the tails of its bands. Against 10 measured activation energies of H₂'s reaction with dangling bonds and of the H's loss, with zero-point terms, HSE06 was 0.35 eV off on average (16% of their size). That missed our marks, but beat predicting no change between like cases. The others' mean misses were: HISS 0.36 eV (17%), r²SCAN 0.39 eV (18%). At the Si and Ge of a channel, its barriers counted from H₂ in the gas were on average 0.33 eV too low (21%), and its energies to free an H atom 0.48 eV too high (18%). Some of the measured barriers count from H₂ dissolved in the oxide, which could move that first error by 0.1 eV (6%) either way. Those are all in Si, SiGe, SiC or SiO₂, and no other material's, passivant's or step's energy was checked. r²SCAN's anharmonic X–H stretches were on average 2.6% from 12 measured ones, some of them on free surfaces. That failed our check, as it did no better between like cases than predicting no change. Against 10 measured levels of dangling bonds at Si and SiC under SiO₂, HSE06 was 0.58 eV off on average (28% of the gap). That failed our check, as it did no better between like cases than predicting no change. On Si its +1/0 levels were on average 0.31 eV too low (28%), and its 0/−1 levels 0.13 eV too high (12%). Against 46 measured levels of main-group defects in bulk crystals, placed in the middle of such stacks' channels, HSE06 gave a value for 43, and was 0.13 eV off on average (7% of the gap). That missed our marks, but beat predicting no change between like cases. Against 24 measured levels of transition metals placed likewise, HSE06 was 0.18 eV off on average (13% of the gap). That passed our check. Against 9 measured levels in insulators, which are less surely assigned, HSE06 gave a value for 7, and was 0.54 eV off on average (8% of the insulator's calculated gap), mostly too low. That missed our marks, but beat predicting no change between like cases. Against 36 measured valence offsets at insulators, HSE06 was 0.73 eV off on average (36% of their size), mostly too low. That missed our marks, but beat predicting no change between like cases. HSE06's isotropic hyperfine couplings were a median of 22% from 9 measured ones. That missed our marks, but beat predicting no change between like cases. On amorphous Al₂O₃ on bixbyite In₂O₃(001): The disorder of so small a cell leaves a built-in field of about 0.5 V/nm in the film, in HSE06, which shifts its levels with depth."], "members": [{"member": "2 F", "note": "At mid-gap HSE06 has the charge +2 when bare, and 0 with the passivant. Bare: In HSE06 these atoms have left their sites in the clean stack, by up to 2.2 Å: in charge +2, Al164. The energies and levels of such a charge include that rearrangement.", "HSE06": 5.63, "HISS": 5.55, "r²SCAN": 6.85}, {"member": "2 H", "note": "At mid-gap HSE06 has the charge +2 when bare, and +4 with the passivant. In HSE06's charge +4 the passivant has left the vacancy's neighbours, and bonds only to O184 and O206. That charge's energies and levels are those of the open vacancy with the passivant beside it. In HSE06's charge +3 the passivant has left the defect's own atoms, and bonds to O184. Bare: In HSE06 these atoms have left their sites in the clean stack, by up to 2.2 Å: in charge +2, Al164. The energies and levels of such a charge include that rearrangement. With the passivant: In HSE06 these atoms have left their sites in the clean stack, by up to 2.2 Å: in charge +4, +3 and +2, Al164. The energies and levels of such a charge include that rearrangement. With the passivant: In charge +4 the atoms ended in different forms in HSE06 and r²SCAN, so part of their difference is one of structure. With the passivant: In HSE06's charge +3 only one H is a proton on O184. The other is an unbonded atom that still lies in the vacancy, and has the largest share of the spin.", "HSE06": 7.23, "HISS": 7.53, "r²SCAN": 6.66}, {"member": "Cl", "note": "At mid-gap HSE06 has the charge +2 when bare, and +1 with the passivant. Bare: In HSE06 these atoms have left their sites in the clean stack, by up to 2.2 Å: in charge +2, Al164. The energies and levels of such a charge include that rearrangement."}, {"member": "F", "note": "At mid-gap HSE06 has the charge +2 when bare, and +1 with the passivant. Bare: In HSE06 these atoms have left their sites in the clean stack, by up to 2.2 Å: in charge +2, Al164. The energies and levels of such a charge include that rearrangement.", "HSE06": 3.27, "HISS": 3.19, "r²SCAN": 3.92}, {"member": "H", "note": "At mid-gap HSE06 has the charge +2 when bare, and +3 with the passivant. In HSE06's charge +3 the passivant has left the vacancy's neighbours, and bonds only to O184. That charge's energies and levels are those of the open vacancy with the passivant beside it. Bare: In HSE06 these atoms have left their sites in the clean stack, by up to 2.2 Å: in charge +2, Al164. The energies and levels of such a charge include that rearrangement. With the passivant: In HSE06 these atoms have left their sites in the clean stack, by up to 2.2 Å: in charge +3, Al164. The energies and levels of such a charge include that rearrangement.", "HSE06": 4.52, "HISS": 4.65, "r²SCAN": 4.23}, {"member": "N", "note": "At mid-gap HSE06 has the charge +2 when bare, and +2 with the passivant. In HSE06's charge +5 the passivant has left the vacancy's neighbours, and bonds only to O205 and O206. That charge's energies and levels are those of the open vacancy with the passivant beside it. In HSE06's charge +4 the passivant has left the vacancy's neighbours, and bonds only to O205 and O206. That charge's energies and levels are those of the open vacancy with the passivant beside it. Bare: In HSE06 these atoms have left their sites in the clean stack, by up to 2.2 Å: in charge +2, Al164. The energies and levels of such a charge include that rearrangement. "}]}, {"quantity": "the energy that passivation takes up, in eV, with atoms exchanged with their elements and the Fermi level at mid-gap in bixbyite In₂O₃", "methods_and_checks": ["Plane-wave PAW DFT, with waves that fade out about a cutoff of 510 eV and end at 561, the one k-point (¼, ¼, ¼) and 0.01 eV of Gaussian smearing. The meta-GGA r²SCAN and the screened hybrid HSE06 each relaxed all the atoms, at a fixed lattice. The learned potential PET-MAD proposed the forms. Each defect is in its lowest held charge, and a group such as OH is whole unless a note says otherwise. A layer's band edges are calculated apart, in the same functional on a k-mesh, and lined up by the potential at its inner atoms. They are the bulk material's, and lack a thin layer's confinement, though a monolayer's are those of the lone sheet. A crystal's have r²SCAN's shift from spin–orbit coupling, which nothing else has, and a glass's lie in the tails of its bands. Against 10 measured activation energies of H₂'s reaction with dangling bonds and of the H's loss, with zero-point terms, HSE06 was 0.35 eV off on average (16% of their size). That missed our marks, but beat predicting no change between like cases. The others' mean misses were: HISS 0.36 eV (17%), r²SCAN 0.39 eV (18%). At the Si and Ge of a channel, its barriers counted from H₂ in the gas were on average 0.33 eV too low (21%), and its energies to free an H atom 0.48 eV too high (18%). Some of the measured barriers count from H₂ dissolved in the oxide, which could move that first error by 0.1 eV (6%) either way. Those are all in Si, SiGe, SiC or SiO₂, and no other material's, passivant's or step's energy was checked. r²SCAN's anharmonic X–H stretches were on average 2.6% from 12 measured ones, some of them on free surfaces. That failed our check, as it did no better between like cases than predicting no change. Against 10 measured levels of dangling bonds at Si and SiC under SiO₂, HSE06 was 0.58 eV off on average (28% of the gap). That failed our check, as it did no better between like cases than predicting no change. On Si its +1/0 levels were on average 0.31 eV too low (28%), and its 0/−1 levels 0.13 eV too high (12%). Against 46 measured levels of main-group defects in bulk crystals, placed in the middle of such stacks' channels, HSE06 gave a value for 43, and was 0.13 eV off on average (7% of the gap). That missed our marks, but beat predicting no change between like cases. Against 24 measured levels of transition metals placed likewise, HSE06 was 0.18 eV off on average (13% of the gap). That passed our check. Against 9 measured levels in insulators, which are less surely assigned, HSE06 gave a value for 7, and was 0.54 eV off on average (8% of the insulator's calculated gap), mostly too low. That missed our marks, but beat predicting no change between like cases. Against 36 measured valence offsets at insulators, HSE06 was 0.73 eV off on average (36% of their size), mostly too low. That missed our marks, but beat predicting no change between like cases. HSE06's isotropic hyperfine couplings were a median of 22% from 9 measured ones. That missed our marks, but beat predicting no change between like cases. On amorphous Al₂O₃ on bixbyite In₂O₃(001): The disorder of so small a cell leaves a built-in field of about 0.5 V/nm in the film, in HSE06, which shifts its levels with depth."], "members": [{"member": "2 F", "note": "At mid-gap HSE06 has the charge +2 when bare, and 0 with the passivant. Bare: In HSE06 these atoms have left their sites in the clean stack, by up to 2.2 Å: in charge +2, Al164. The energies and levels of such a charge include that rearrangement.", "HSE06": -4.07, "HISS": -4.25}, {"member": "2 H", "note": "At mid-gap HSE06 has the charge +2 when bare, and +4 with the passivant. In HSE06's charge +4 the passivant has left the vacancy's neighbours, and bonds only to O184 and O206. That charge's energies and levels are those of the open vacancy with the passivant beside it. In HSE06's charge +3 the passivant has left the defect's own atoms, and bonds to O184. Bare: In HSE06 these atoms have left their sites in the clean stack, by up to 2.2 Å: in charge +2, Al164. The energies and levels of such a charge include that rearrangement. With the passivant: In HSE06 these atoms have left their sites in the clean stack, by up to 2.2 Å: in charge +4, +3 and +2, Al164. The energies and levels of such a charge include that rearrangement. With the passivant: In charge +4 the atoms ended in different forms in HSE06 and r²SCAN, so part of their difference is one of structure. With the passivant: In HSE06's charge +3 only one H is a proton on O184. The other is an unbonded atom that still lies in the vacancy, and has the largest share of the spin.", "HISS": -3.0, "r²SCAN": -1.99}, {"member": "Cl", "note": "At mid-gap HSE06 has the charge +2 when bare, and +1 with the passivant. Bare: In HSE06 these atoms have left their sites in the clean stack, by up to 2.2 Å: in charge +2, Al164. The energies and levels of such a charge include that rearrangement."}, {"member": "F", "note": "At mid-gap HSE06 has the charge +2 when bare, and +1 with the passivant. Bare: In HSE06 these atoms have left their sites in the clean stack, by up to 2.2 Å: in charge +2, Al164. The energies and levels of such a charge include that rearrangement.", "HSE06": -2.5, "HISS": -2.54, "r²SCAN": -3.07}, {"member": "H", "note": "At mid-gap HSE06 has the charge +2 when bare, and +3 with the passivant. In HSE06's charge +3 the passivant has left the vacancy's neighbours, and bonds only to O184. That charge's energies and levels are those of the open vacancy with the passivant beside it. Bare: In HSE06 these atoms have left their sites in the clean stack, by up to 2.2 Å: in charge +2, Al164. The energies and levels of such a charge include that rearrangement. With the passivant: In HSE06 these atoms have left their sites in the clean stack, by up to 2.2 Å: in charge +3, Al164. The energies and levels of such a charge include that rearrangement.", "HSE06": -2.26, "HISS": -2.39, "r²SCAN": -1.89}, {"member": "N", "note": "At mid-gap HSE06 has the charge +2 when bare, and +2 with the passivant. In HSE06's charge +5 the passivant has left the vacancy's neighbours, and bonds only to O205 and O206. That charge's energies and levels are those of the open vacancy with the passivant beside it. In HSE06's charge +4 the passivant has left the vacancy's neighbours, and bonds only to O205 and O206. That charge's energies and levels are those of the open vacancy with the passivant beside it. Bare: In HSE06 these atoms have left their sites in the clean stack, by up to 2.2 Å: in charge +2, Al164. The energies and levels of such a charge include that rearrangement. ", "HSE06": 3.96, "HISS": 3.96, "r²SCAN": 3.86}]}, {"quantity": "the level +4/+3 with the passivant, in eV over the valence edge of bixbyite In₂O₃", "methods_and_checks": ["Plane-wave PAW DFT, with waves that fade out about a cutoff of 510 eV and end at 561, the one k-point (¼, ¼, ¼) and 0.01 eV of Gaussian smearing. The meta-GGA r²SCAN and the screened hybrid HSE06 each relaxed all the atoms, at a fixed lattice. The learned potential PET-MAD proposed the forms. Each defect is in its lowest held charge, and a group such as OH is whole unless a note says otherwise. A layer's band edges are calculated apart, in the same functional on a k-mesh, and lined up by the potential at its inner atoms. They are the bulk material's, and lack a thin layer's confinement, though a monolayer's are those of the lone sheet. A crystal's have r²SCAN's shift from spin–orbit coupling, which nothing else has, and a glass's lie in the tails of its bands. Against 10 measured activation energies of H₂'s reaction with dangling bonds and of the H's loss, with zero-point terms, HSE06 was 0.35 eV off on average (16% of their size). That missed our marks, but beat predicting no change between like cases. The others' mean misses were: HISS 0.36 eV (17%), r²SCAN 0.39 eV (18%). At the Si and Ge of a channel, its barriers counted from H₂ in the gas were on average 0.33 eV too low (21%), and its energies to free an H atom 0.48 eV too high (18%). Some of the measured barriers count from H₂ dissolved in the oxide, which could move that first error by 0.1 eV (6%) either way. Those are all in Si, SiGe, SiC or SiO₂, and no other material's, passivant's or step's energy was checked. r²SCAN's anharmonic X–H stretches were on average 2.6% from 12 measured ones, some of them on free surfaces. That failed our check, as it did no better between like cases than predicting no change. Against 10 measured levels of dangling bonds at Si and SiC under SiO₂, HSE06 was 0.58 eV off on average (28% of the gap). That failed our check, as it did no better between like cases than predicting no change. On Si its +1/0 levels were on average 0.31 eV too low (28%), and its 0/−1 levels 0.13 eV too high (12%). Against 46 measured levels of main-group defects in bulk crystals, placed in the middle of such stacks' channels, HSE06 gave a value for 43, and was 0.13 eV off on average (7% of the gap). That missed our marks, but beat predicting no change between like cases. Against 24 measured levels of transition metals placed likewise, HSE06 was 0.18 eV off on average (13% of the gap). That passed our check. Against 9 measured levels in insulators, which are less surely assigned, HSE06 gave a value for 7, and was 0.54 eV off on average (8% of the insulator's calculated gap), mostly too low. That missed our marks, but beat predicting no change between like cases. Against 36 measured valence offsets at insulators, HSE06 was 0.73 eV off on average (36% of their size), mostly too low. That missed our marks, but beat predicting no change between like cases. HSE06's isotropic hyperfine couplings were a median of 22% from 9 measured ones. That missed our marks, but beat predicting no change between like cases. On amorphous Al₂O₃ on bixbyite In₂O₃(001): The disorder of so small a cell leaves a built-in field of about 0.5 V/nm in the film, in HSE06, which shifts its levels with depth."], "members": [{"member": "2 H", "note": "In HSE06 these two charges are never the lowest together. In HSE06's charge +4 the passivant has left the vacancy's neighbours, and bonds only to O184 and O206. That charge's energies and levels are those of the open vacancy with the passivant beside it. In HSE06's charge +3 the passivant has left the defect's own atoms, and bonds to O184. Bare: In HSE06 these atoms have left their sites in the clean stack, by up to 2.2 Å: in charge +2, Al164. The energies and levels of such a charge include that rearrangement. With the passivant: In HSE06 these atoms have left their sites in the clean stack, by up to 2.2 Å: in charge +4, +3 and +2, Al164. The energies and levels of such a charge include that rearrangement. With the passivant: In charge +4 the atoms ended in different forms in HSE06 and r²SCAN, so part of their difference is one of structure. With the passivant: In HSE06's charge +3 only one H is a proton on O184. The other is an unbonded atom that still lies in the vacancy, and has the largest share of the spin.", "r²SCAN": 3.04}, {"member": "N", "note": "In HSE06 these two charges are never the lowest together. In HSE06's charge +5 the passivant has left the vacancy's neighbours, and bonds only to O205 and O206. That charge's energies and levels are those of the open vacancy with the passivant beside it. In HSE06's charge +4 the passivant has left the vacancy's neighbours, and bonds only to O205 and O206. That charge's energies and levels are those of the open vacancy with the passivant beside it. Bare: In HSE06 these atoms have left their sites in the clean stack, by up to 2.2 Å: in charge +2, Al164. The energies and levels of such a charge include that rearrangement. "}]}, {"quantity": "the level +4/+2 with the passivant, in eV over the valence edge of bixbyite In₂O₃", "methods_and_checks": ["Plane-wave PAW DFT, with waves that fade out about a cutoff of 510 eV and end at 561, the one k-point (¼, ¼, ¼) and 0.01 eV of Gaussian smearing. The meta-GGA r²SCAN and the screened hybrid HSE06 each relaxed all the atoms, at a fixed lattice. The learned potential PET-MAD proposed the forms. Each defect is in its lowest held charge, and a group such as OH is whole unless a note says otherwise. A layer's band edges are calculated apart, in the same functional on a k-mesh, and lined up by the potential at its inner atoms. They are the bulk material's, and lack a thin layer's confinement, though a monolayer's are those of the lone sheet. A crystal's have r²SCAN's shift from spin–orbit coupling, which nothing else has, and a glass's lie in the tails of its bands. Against 10 measured activation energies of H₂'s reaction with dangling bonds and of the H's loss, with zero-point terms, HSE06 was 0.35 eV off on average (16% of their size). That missed our marks, but beat predicting no change between like cases. The others' mean misses were: HISS 0.36 eV (17%), r²SCAN 0.39 eV (18%). At the Si and Ge of a channel, its barriers counted from H₂ in the gas were on average 0.33 eV too low (21%), and its energies to free an H atom 0.48 eV too high (18%). Some of the measured barriers count from H₂ dissolved in the oxide, which could move that first error by 0.1 eV (6%) either way. Those are all in Si, SiGe, SiC or SiO₂, and no other material's, passivant's or step's energy was checked. r²SCAN's anharmonic X–H stretches were on average 2.6% from 12 measured ones, some of them on free surfaces. That failed our check, as it did no better between like cases than predicting no change. Against 10 measured levels of dangling bonds at Si and SiC under SiO₂, HSE06 was 0.58 eV off on average (28% of the gap). That failed our check, as it did no better between like cases than predicting no change. On Si its +1/0 levels were on average 0.31 eV too low (28%), and its 0/−1 levels 0.13 eV too high (12%). Against 46 measured levels of main-group defects in bulk crystals, placed in the middle of such stacks' channels, HSE06 gave a value for 43, and was 0.13 eV off on average (7% of the gap). That missed our marks, but beat predicting no change between like cases. Against 24 measured levels of transition metals placed likewise, HSE06 was 0.18 eV off on average (13% of the gap). That passed our check. Against 9 measured levels in insulators, which are less surely assigned, HSE06 gave a value for 7, and was 0.54 eV off on average (8% of the insulator's calculated gap), mostly too low. That missed our marks, but beat predicting no change between like cases. Against 36 measured valence offsets at insulators, HSE06 was 0.73 eV off on average (36% of their size), mostly too low. That missed our marks, but beat predicting no change between like cases. HSE06's isotropic hyperfine couplings were a median of 22% from 9 measured ones. That missed our marks, but beat predicting no change between like cases. On amorphous Al₂O₃ on bixbyite In₂O₃(001): The disorder of so small a cell leaves a built-in field of about 0.5 V/nm in the film, in HSE06, which shifts its levels with depth."], "members": [{"member": "2 H", "note": "In HSE06's charge +4 the passivant has left the vacancy's neighbours, and bonds only to O184 and O206. That charge's energies and levels are those of the open vacancy with the passivant beside it. In HSE06's charge +3 the passivant has left the defect's own atoms, and bonds to O184. Bare: In HSE06 these atoms have left their sites in the clean stack, by up to 2.2 Å: in charge +2, Al164. The energies and levels of such a charge include that rearrangement. With the passivant: In HSE06 these atoms have left their sites in the clean stack, by up to 2.2 Å: in charge +4, +3 and +2, Al164. The energies and levels of such a charge include that rearrangement. With the passivant: In charge +4 the atoms ended in different forms in HSE06 and r²SCAN, so part of their difference is one of structure. With the passivant: In HSE06's charge +3 only one H is a proton on O184. The other is an unbonded atom that still lies in the vacancy, and has the largest share of the spin.", "r²SCAN": 1.77}, {"member": "N", "note": "In HSE06's charge +5 the passivant has left the vacancy's neighbours, and bonds only to O205 and O206. That charge's energies and levels are those of the open vacancy with the passivant beside it. In HSE06's charge +4 the passivant has left the vacancy's neighbours, and bonds only to O205 and O206. That charge's energies and levels are those of the open vacancy with the passivant beside it. Bare: In HSE06 these atoms have left their sites in the clean stack, by up to 2.2 Å: in charge +2, Al164. The energies and levels of such a charge include that rearrangement. ", "HSE06": 1.17, "TASK": 0.23}]}, {"quantity": "the level +3/+2 with the passivant, in eV over the valence edge of bixbyite In₂O₃", "methods_and_checks": ["Plane-wave PAW DFT, with waves that fade out about a cutoff of 510 eV and end at 561, the one k-point (¼, ¼, ¼) and 0.01 eV of Gaussian smearing. The meta-GGA r²SCAN and the screened hybrid HSE06 each relaxed all the atoms, at a fixed lattice. The learned potential PET-MAD proposed the forms. Each defect is in its lowest held charge, and a group such as OH is whole unless a note says otherwise. A layer's band edges are calculated apart, in the same functional on a k-mesh, and lined up by the potential at its inner atoms. They are the bulk material's, and lack a thin layer's confinement, though a monolayer's are those of the lone sheet. A crystal's have r²SCAN's shift from spin–orbit coupling, which nothing else has, and a glass's lie in the tails of its bands. Against 10 measured activation energies of H₂'s reaction with dangling bonds and of the H's loss, with zero-point terms, HSE06 was 0.35 eV off on average (16% of their size). That missed our marks, but beat predicting no change between like cases. The others' mean misses were: HISS 0.36 eV (17%), r²SCAN 0.39 eV (18%). At the Si and Ge of a channel, its barriers counted from H₂ in the gas were on average 0.33 eV too low (21%), and its energies to free an H atom 0.48 eV too high (18%). Some of the measured barriers count from H₂ dissolved in the oxide, which could move that first error by 0.1 eV (6%) either way. Those are all in Si, SiGe, SiC or SiO₂, and no other material's, passivant's or step's energy was checked. r²SCAN's anharmonic X–H stretches were on average 2.6% from 12 measured ones, some of them on free surfaces. That failed our check, as it did no better between like cases than predicting no change. Against 10 measured levels of dangling bonds at Si and SiC under SiO₂, HSE06 was 0.58 eV off on average (28% of the gap). That failed our check, as it did no better between like cases than predicting no change. On Si its +1/0 levels were on average 0.31 eV too low (28%), and its 0/−1 levels 0.13 eV too high (12%). Against 46 measured levels of main-group defects in bulk crystals, placed in the middle of such stacks' channels, HSE06 gave a value for 43, and was 0.13 eV off on average (7% of the gap). That missed our marks, but beat predicting no change between like cases. Against 24 measured levels of transition metals placed likewise, HSE06 was 0.18 eV off on average (13% of the gap). That passed our check. Against 9 measured levels in insulators, which are less surely assigned, HSE06 gave a value for 7, and was 0.54 eV off on average (8% of the insulator's calculated gap), mostly too low. That missed our marks, but beat predicting no change between like cases. Against 36 measured valence offsets at insulators, HSE06 was 0.73 eV off on average (36% of their size), mostly too low. That missed our marks, but beat predicting no change between like cases. HSE06's isotropic hyperfine couplings were a median of 22% from 9 measured ones. That missed our marks, but beat predicting no change between like cases. On amorphous Al₂O₃ on bixbyite In₂O₃(001): The disorder of so small a cell leaves a built-in field of about 0.5 V/nm in the film, in HSE06, which shifts its levels with depth."], "members": [{"member": "2 H", "note": "In HSE06 these two charges are never the lowest together. In HSE06's charge +4 the passivant has left the vacancy's neighbours, and bonds only to O184 and O206. That charge's energies and levels are those of the open vacancy with the passivant beside it. In HSE06's charge +3 the passivant has left the defect's own atoms, and bonds to O184. Bare: In HSE06 these atoms have left their sites in the clean stack, by up to 2.2 Å: in charge +2, Al164. The energies and levels of such a charge include that rearrangement. With the passivant: In HSE06 these atoms have left their sites in the clean stack, by up to 2.2 Å: in charge +4, +3 and +2, Al164. The energies and levels of such a charge include that rearrangement. With the passivant: In charge +4 the atoms ended in different forms in HSE06 and r²SCAN, so part of their difference is one of structure. With the passivant: In HSE06's charge +3 only one H is a proton on O184. The other is an unbonded atom that still lies in the vacancy, and has the largest share of the spin.", "HSE06": 1.15, "r²SCAN": 0.5}, {"member": "N", "note": "In HSE06 these two charges are never the lowest together. In HSE06's charge +5 the passivant has left the vacancy's neighbours, and bonds only to O205 and O206. That charge's energies and levels are those of the open vacancy with the passivant beside it. In HSE06's charge +4 the passivant has left the vacancy's neighbours, and bonds only to O205 and O206. That charge's energies and levels are those of the open vacancy with the passivant beside it. Bare: In HSE06 these atoms have left their sites in the clean stack, by up to 2.2 Å: in charge +2, Al164. The energies and levels of such a charge include that rearrangement. "}]}]}